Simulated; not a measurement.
{"formula": "SrBiBS4", "space_group": "P2_1/m", "property": "effective masses", "method": {"name": "r²SCAN without spin–orbit coupling or phonons, as the bare bands' conductivity masses, averaged over each edge's carriers at 300 K", "program": "The DFT code and BoltzTraP2 26.3.1", "known_error": "Without spin–orbit coupling, masses in compounds of Tl, Pb, Bi, Po or At can be far off, and in our tests on two lead chalcogenides were about four times the measured ones or more."}, "notes": ["A carrier's mass is the harmonic mean over directions.", "The distance to the next band is the least at one k-point, among the states within 0.1 eV of the edge.", "Spin–orbit coupling on its heavy atoms can change the masses markedly.", "Coordinates of k are in the reciprocal axes of the conventional cell.", "The remaining notes are on the crystal's structure and ground state.", "Without spin–orbit coupling, the gap in r²SCAN of a compound of Pb, Bi or Po can be far wider than the real one, as it is in PbTe and Bi₂Te₃.", "With spin–orbit coupling a gap in r²SCAN is usually too narrow, so it needn't be nearer the real one than the gap without."], "structure": {"cell": {"a": 6.342, "b": 6.348, "c": 8.016, "beta": 107.9}, "sites": [["Sr", "2e", 0.2142, 0.25, 0.4311], ["Bi", "2e", 0.2631, 0.25, 0.9578], ["B", "2e", 0.7151, 0.25, 0.8028], ["S", "2e", 0.89, 0.25, 0.0527], ["S", "2e", 0.9069, 0.25, 0.6513], ["S", "4f", 0.4772, 0.5106, 0.2465]], "relaxed_in": "r²SCAN", "starting_structure": "a calculated one from the Alexandria database"}, "values": {"electron_mass_mₑ": 0.61, "electron_masses_by_direction_mₑ": {"along b": 0.29, "at 15° from the normal to the ab plane": 0.83, "at 15° from a": 3.9}, "electron_density_of_states_mass_mₑ": 2.2, "effective_density_of_conduction_states_at_300_K_per_cm3": 8.1e+19, "conduction_bottom_at": "near k = (0.34, 0.39, 0.08)", "distance_to_the_next_conduction_band_eV": 0.12, "hole_mass_mₑ": 1.1, "hole_masses_by_direction_mₑ": {"along b": 0.55, "along [101]": 1.6, "at 13° from [10−1]": 3.4}, "hole_density_of_states_mass_mₑ": 1.5, "effective_density_of_valence_states_at_300_K_per_cm3": 4.6e+19, "valence_top_at": "zone-boundary point k = (0.5, 0, −0.5)", "distance_to_the_next_valence_band_eV": 0.18}, "ground_state": {"method": "r²SCAN", "program": "dft", "energy_above_hull_meV_per_atom": 40, "magnetic_order": "none"}, "run_times": {"this_property": ["r²SCAN single point with band energies, 6 runs (14 atoms, 30 k-points): from 7 s (bands at 56 k-points) to 20 s (bands at 320 k-points) on 16 vCPUs (AMD EPYC), summing to 71 s.", "r²SCAN single point with band energies (14 atoms, 30 k-points, bands at 1 k-point): 6 s on 4 vCPUs (AMD EPYC).", "BoltzTraP2, band interpolation and Boltzmann transport (14 atoms, 6 bands, 631 irreducible k-points): 28 s on 4 vCPUs (AMD EPYC).", "Together these used 21 vCPU-minutes."]}}